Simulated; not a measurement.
{"formula": "Tl3MnSb2S6", "space_group": "P-1", "property": "electric field gradients and quadrupole couplings", "method": {"name": "r²SCAN", "program": "dft", "known_error": "In our tests on 74 crystals, none a known magnet or with a U, 83 quadrupole couplings lay typically 10% from the measured ones, but small ones can be far off, and in four salts with nearly degenerate d orbitals Fe's Mössbauer splittings were mostly 1.6 to 3 times too large."}, "notes": ["The gradients are for atoms at rest. Vzz is the tensor's principal value of largest size. A coupling is the size of eQVzz/h, for the isotope's tabulated quadrupole moment Q (Stone, IAEA, INDC(NDS)-0833, 2021). A site's number counts its element's sites in the structure's order.", "Spin–orbit coupling is left out, which can move the gradients at and beside Tl and Sb. In our tests it moved some heavy elements' by next to nothing, and Bi's in Bi₂Se₃ by over half.", "We haven't compared a gradient at Tl1 and Tl2 with measurement, so the known error doesn't cover it.", "The gradients are those of the magnetic state, whose order, uneven filling of the orbitals or slight distortion can give a site a gradient or an asymmetry that the structure's symmetry forbids. Where it makes a site's atoms differ, the largest is given. An NQR line leaves out the hyperfine field of that order, which would split it.", "The remaining notes are on the crystal's structure and ground state.", "r²SCAN can choose the wrong magnetic order, or give one to a crystal that really has none."], "caution": "Some of these results are doubtful; see the notes after them.", "values": {"sites": {"Tl1": {"Vzz_1e21_V_per_m2": 16.8, "asymmetry": 0.93}, "Tl2": {"Vzz_1e21_V_per_m2": 14.0, "asymmetry": 0.78}, "Mn": {"Vzz_1e21_V_per_m2": 1.23, "asymmetry": 0.75, "isotope": "55Mn", "quadrupole_coupling_size_MHz": 9.78, "highest_NQR_line_MHz": 2.69}, "Sb": {"Vzz_1e21_V_per_m2": -13.7, "asymmetry": 0.08, "Vzz_axis": "at 56° to its shortest bond (to S)", "isotope": "121Sb", "quadrupole_coupling_size_MHz": 180, "highest_NQR_line_MHz": 54.0}, "S1": {"Vzz_1e21_V_per_m2": 7.91, "asymmetry": 0.54, "isotope": "33S", "quadrupole_coupling_size_MHz": 13.3, "highest_NQR_line_MHz": 6.96}, "S2": {"Vzz_1e21_V_per_m2": 8.53, "asymmetry": 0.45, "isotope": "33S", "quadrupole_coupling_size_MHz": 14.3, "highest_NQR_line_MHz": 7.39}, "S3": {"Vzz_1e21_V_per_m2": 7.23, "asymmetry": 0.95, "isotope": "33S", "quadrupole_coupling_size_MHz": 12.1, "highest_NQR_line_MHz": 6.92}}}, "structure": {"cell": {"a": 6.644, "b": 6.917, "c": 7.76, "alpha": 101.69, "beta": 96.66, "gamma": 117.42}, "sites": [["Tl", "1a", 0, 0, 0], ["Tl", "2i", 0.3006, 0.6535, 0.0104], ["Mn", "1h", 0.5, 0.5, 0.5], ["Sb", "2i", 0.1721, 0.8383, 0.5206], ["S", "2i", 0.1294, 0.4003, 0.3287], ["S", "2i", 0.2797, 0.2311, 0.7198], ["S", "2i", 0.492, 0.1766, 0.298]], "relaxed_in": "r²SCAN", "starting_structure": "a calculated one from the Alexandria database"}, "ground_state": {"method": "r²SCAN", "program": "dft", "energy_above_hull_meV_per_atom": 46, "magnetic_order": "antiferromagnetic"}, "notes_on_the_results": {"notes": ["By Löwdin's projections, Sb's p orbital along the axis of Vzz holds 0.88 electrons, and the two across it 0.74 each on average. These counts move charge from anions to cations, so they compare only between sites with like neighbours, and to about 0.03 electron. In our tests an imbalance of under 0.2 electron followed the gradient poorly.", "Where the asymmetry is near 1, Vzz's sign and axis say little.", "The remaining notes are on the crystal's structure and ground state.", "The crystal's relaxation began in space group C2/m with 12 atoms in the primitive cell, and didn't keep that symmetry.", "Calculated moments can open a gap as narrow as this crystal's in one that is really a metal, as r²SCAN's do in TaSe₂, though a real gap may also be wider."]}, "run_times": {"this_property": ["r²SCAN single point with electric field gradients (24 atoms, 84 k-points, spin-polarised): 83 s on 16 vCPUs (Intel Xeon).", "r²SCAN single point (24 atoms, 84 k-points, spin-polarised): 79 s on 16 vCPUs (Intel Xeon).", "Together these used 43 vCPU-minutes."]}}